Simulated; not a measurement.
{"material": "amorphous Ti₈₆Ta₁₄ oxide", "nominal_atomic_percent": {"O": 67.43, "Ta": 4.56, "Ti": 28.01}, "how_its_cells_were_made": "The learned potential PET-MAD-S 1.6 cooled 6 melts of about 99 atoms (starting temperature 2800 to 3400 K) at 61 to 75 K/ps, with its pressure corrected to DFT's, to 45% of their starting temperature, and then to 300 K in a few ps. VASP, in r²SCAN+rVV10 without spin, then relaxed each glass's atoms and volume at 0 K. Springs kept the hot anions from pairing. So fast a quench leaves more disorder than a real glass has, and the composition may really crystallise or unmix.", "cell": "Number 5 of 6. One cell's values scatter about the glass's.", "atoms_in_the_cell": {"O": 66, "Ta": 4, "Ti": 28}, "structure": {"method": "A learned potential's quench, last relaxed in r²SCAN+rVV10 by our DFT code.", "cubic_cell_side_angstrom": 10.503, "positions_angstrom": {"O": [[2.04, 3.27, 10.16], [2.33, 9.97, 2.74], [5.3, 0.74, 2.85], [8.72, 1.3, 3.25], [1.78, 5.91, 10.25], [1.28, 2.22, 2.25], [0.45, 6.05, 8.26], [7.88, 7.14, 5.94], [9.81, 7.02, 0.04], [7.48, 8.88, 9.32], [9.34, 1.77, 6.05], [5.8, 5.47, 6.56], [1.87, 7.37, 3.26], [0.38, 9.58, 9.71], [4.85, 6.74, 9.07], [8.53, 6.32, 2.68], [2.32, 1.82, 5.83], [2.33, 7.98, 8.48], [0.91, 0.3, 7.19], [7.47, 10.15, 1.22], [3.7, 10.19, 7.57], [0.62, 3.25, 7.65], [8.34, 9.34, 3.73], [7.62, 3.41, 7.44], [6.52, 7.31, 3.97], [0.43, 5.55, 2.11], [6.33, 0.86, 8.08], [10.17, 7.77, 4.79], [7.59, 2.35, 0.55], [4.81, 9.27, 9.5], [5.44, 0.72, 0.14], [4.2, 0.28, 4.94], [3.01, 4.7, 7.83], [4.35, 8.14, 3.98], [9.99, 8.21, 7.79], [3.97, 6.34, 1.69], [3.97, 7.36, 6.4], [2.55, 0.71, 0.39], [1.55, 6.23, 5.85], [7.65, 6.32, 8.32], [2.16, 8.99, 5.29], [5.18, 2.84, 6.18], [3.99, 2.92, 3.91], [5.79, 4.33, 9.14], [7.64, 4.6, 4.83], [6.02, 8.4, 7.07], [6.39, 7.35, 0.72], [8.51, 9.98, 6.9], [0.13, 0.07, 4.63], [10.04, 0.98, 0.77], [10.46, 9.32, 2.14], [6.53, 2.8, 3.18], [2.49, 4.43, 2.22], [9.08, 1.29, 8.72], [9.57, 5.22, 6.35], [7.54, 5.1, 0.47], [9.24, 3.82, 2.33], [5.94, 5.25, 2.6], [4.99, 8.99, 1.78], [7.02, 1.11, 5.43], [4.52, 2.98, 1.32], [1.84, 8.2, 0.66], [10.0, 4.05, 10.19], [3.93, 5.62, 4.37], [0.56, 3.56, 4.66], [4.09, 2.34, 8.58]], "Ta": [[4.71, 3.88, 7.67], [9.3, 5.51, 0.92], [2.09, 6.44, 1.58], [1.4, 4.48, 8.84]], "Ti": [[4.25, 4.4, 2.97], [4.77, 0.66, 8.87], [5.71, 7.12, 5.71], [2.68, 2.43, 1.07], [10.06, 10.18, 8.09], [8.99, 10.5, 2.04], [8.69, 0.43, 4.82], [2.86, 7.01, 4.89], [7.53, 4.34, 3.12], [9.18, 2.29, 10.32], [2.66, 0.07, 6.18], [0.59, 3.75, 2.9], [5.32, 1.83, 4.59], [0.62, 2.36, 6.07], [10.47, 6.74, 6.47], [7.73, 1.62, 7.2], [0.85, 9.13, 3.91], [4.12, 8.09, 8.18], [1.29, 9.97, 0.86], [7.78, 8.32, 7.68], [7.78, 5.07, 6.65], [0.81, 7.62, 9.39], [5.45, 7.22, 2.38], [4.08, 9.82, 3.26], [8.41, 7.52, 4.08], [6.2, 9.2, 0.24], [6.46, 5.96, 9.68], [5.98, 1.85, 1.48]]}}, "density": {"method": "The volume that VASP's r²SCAN+rVV10 gave after the learned potential's quench.", "known_error": "It was 4% from the measured density (root mean square) in 45 oxide glasses and dense films.", "g_per_cm3": 4.47}, "thermal_conductivity": {"method": "Calculated by the harmonic theory of Allen and Feldman, in r²SCAN+rVV10 without spin, by our plane-wave PAW DFT code. That relaxed the cell's atoms again at its volume, to 0.003 eV/Å, and found its force constants by perturbation theory, at 500 eV and Γ. They were interpolated to 4×4×4 wavevectors, with the long-ranged forces of the Born charges. A mode's diffusivity sums its couplings to the others by the heat flux, and we gave that sum's delta function a Gaussian's standard deviation of 1.2 meV, which is four spacings of the lower half of the modes. The modes have Bose–Einstein statistics, and the structure is frozen at every temperature. Anharmonicity, the long free paths of sound waves, any electrons' heat and a film's interfaces are left out.", "known_error": "It usually reads low, and it failed its check on films. For about 55 bulk oxide glasses at room temperature, it gave a median 0.8 of the measured value, and 0.65 to 1.1 for eight in ten. About a quarter of those were measured as diffusivities, which we multiplied by our own heat capacities. For 19 oxide and nitride films the median was 0.8 too, but that range was 0.5 to 1.6, and it predicted the changes between one laboratory's films no better than assuming none. In–Zn and In–Ga–Zn oxides read 0.45 to 0.75, and no oxide of Hf or Zr could be checked. Other temperatures are nearly unchecked, and the cold values can be much lower still, as Si₃N₄'s was at 100 K.", "at_300_k_w_per_m_k": 1.08, "along_x_y_and_z_at_300_k_w_per_m_k": [1.1, 1.02, 1.12], "by_temperature_w_per_m_k": {"100 K": 0.493, "150 K": 0.717, "200 K": 0.879, "250 K": 0.995, "300 K": 1.08, "400 K": 1.19, "500 K": 1.25, "600 K": 1.29}}, "dielectric_response": {"method": "Perturbation theory in r²SCAN+rVV10 by our DFT code, on a shifted 2×2×2 mesh, with the ions' part from the harmonic modes at Γ. One soft mode can dominate that part in a cell.", "known_error": "These weren't themselves checked against measurements. In 356 oxide cells both constants were a median 2% above those of a method in VASP, whose static constant erred by about 25% against measured oxides. That one was 1.6 to 1.8 times too high for five of nine films with much La or Zr, and only 0.4 to 0.6 of the four highest measured constants, those of Nb₂O₅, SrTa₂O₆, LaLuO₃ and a bismuth borate.", "electronic_dielectric_constant": 5.36, "static_dielectric_constant": 29.9, "mean_born_charges_e": {"O": -2.7, "Ta": 6.85, "Ti": 5.38}}, "run_times": ["r²SCAN+rVV10 relaxation, perturbation theory with a field and Allen–Feldman sums in our DFT code (98 atoms): 479 s on 16 vCPUs (AMD EPYC)."]}